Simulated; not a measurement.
{"formula": "Ba2ZnZrS5", "space_group": "Cmc2_1", "property": "orbital make-up of the electronic states", "method": {"name": "r²SCAN+rVV10, with Löwdin's projections of the states", "program": "our DFT code", "known_error": "In our tests on 61 crystals, our DFT code and VASP agreed within 0.05 eV on a centre and 1 point on a share nine times in ten, but another choice of orbitals often changes a share by 10 to 60% of itself, and typically moves a centre by 0.1 eV, or by 0.3 for an early metal's d and 0.7 for a metal's p."}, "notes": ["Our DFT code projects the states on free atoms' orbitals, made orthogonal by Löwdin's method, and our own script averages over energy, so counts and shares are approximate.", "A shell's centre is the mean energy of the middle 80% of its filled states, over all its element's atoms, and its marks are the means around their 10% and 90% points. Its count includes its share of the bonds, so a formally empty shell has one too.", "In our tests against measurement (in arXiv:1505.05245 and arXiv:2007.11150), r²SCAN put the d states of Zn and Cd 1.6 to 3.2 eV too high.", "Energies are from the valence-band top, and states are counted down to −17 eV. A shell may have gaps between its marks, so its centre is a mean and needn't be a level. Weight in a distant band can pull a mark far out, and the centre too.", "The shares of the highest filled and the lowest empty state are means over any states that are degenerate with them. Those within 0.3 eV can differ, since a flatter band nearby can outweigh that state.", "The rest of the states lies in shells that aren't named, such as most elements' outer s, or in no orbital, as between the atoms. Most metals' empty p shells aren't projected on, so their neighbours' counts and shares take in part of that weight.", "The empty d shell of Ba is projected on for the shares, and not for the counts.", "The d shell of Ba is wide enough to take in part of the neighbours' states, so its weight in the filled states can be too high.", "These states are calculated without spin–orbit coupling, which would split Ba 5p.", "The remaining notes are on the crystal's structure and ground state.", "The gap in r²SCAN+rVV10 is typically 20 to 30% too narrow, by our tests."], "structure": {"cell": {"a": 3.963, "b": 17.829, "c": 12.6}, "sites": [["Ba", "4a", 0, 0.1123, 0], ["Ba", "4a", 0, 0.1271, 0.3777], ["Zn", "4a", 0, 0.4436, 0.2421], ["Zr", "4a", 0, 0.2084, 0.6739], ["S", "4a", 0, 0.0606, 0.6435], ["S", "4a", 0, 0.2885, 0.0398], ["S", "4a", 0, 0.307, 0.3119], ["S", "4a", 0, 0.3465, 0.6854], ["S", "4a", 0, 0.4991, 0.4026]], "relaxed_in": "r²SCAN+rVV10", "starting_structure": "a calculated one from the Alexandria database"}, "values": {"filled_shells": {"Ba 5p": {"electrons_per_atom": 6.0, "centre_eV": -11.83, "lower_mark_eV": -12.8, "upper_mark_eV": -10.6}, "Zn 3d": {"electrons_per_atom": 10.0, "centre_eV": -5.96, "lower_mark_eV": -6.2, "upper_mark_eV": -5.4}, "Zr 4d": {"electrons_per_atom": 2.6, "centre_eV": null, "lower_mark_eV": null, "upper_mark_eV": -1.5}, "S 3p": {"electrons_per_atom": 5.1, "centre_eV": -1.9, "lower_mark_eV": -3.8, "upper_mark_eV": -0.6}}, "shares_within_0.3_eV_of_the_valence_band_top_percent": {"S 3p": 89, "Ba 5d": 4, "Zn 3d": 3, "Zr 4d": 1, "the rest": 3}, "shares_within_0.3_eV_of_the_conduction_band_bottom_percent": {"Zr 4d": 67, "Ba 5d": 12, "S 3p": 11, "the rest": 10}, "shares_of_the_highest_filled_state_percent": {"S 3p": 90, "Ba 5d": 4, "Zn 3d": 3, "the rest": 2}, "shares_of_the_lowest_empty_state_percent": {"Zr 4d": 64, "Ba 5d": 18, "S 3p": 9, "the rest": 10}}, "ground_state": {"method": "r²SCAN+rVV10", "program": "our DFT code", "energy_above_hull_meV_per_atom": 24, "magnetic_order": "none"}, "notes_on_the_results": {"notes": ["Part of Zr 4d lies far down, among the s bands, which pull its lower mark down to −10.0 eV, and can pull its centre too, which comes out at −3.27 eV, so neither is given as a value.", "The highest energy at which Ba 5p holds most of the states is −11.12 eV, with no empty range between that and the next filled states."]}, "run_times": {"this_property": ["Our DFT code, r²SCAN+rVV10 single point with density of states, 2 runs (18 atoms, 147 k-points, 980-point k-mesh for the density of states): 2.0 to 2.3 min each on 16 vCPUs (AMD EPYC).", "Of these, the runs added for the analysis of the shells (methods run: r²SCAN+rVV10) used 32 vCPU-minutes.", "Of these, the runs added for the analysis of the band edges (methods run: r²SCAN+rVV10) used 37 vCPU-minutes.", "A calculation may also rest on runs that weren't added for it."]}}